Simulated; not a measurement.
{"formula": "Hf2Se3S", "space_group": "Pmn2_1", "property": "relaxed structure and formation energy", "method": {"name": "r²SCAN+rVV10", "program": "dft", "known_error": "On layered crystals in our tests, it missed measured formation enthalpies by 0.08 eV per atom and volumes by 1.9% on average. Its competing phases and elements may have used any of our builds. Put on one zero, their energies agreed within 0.13 meV per atom in nine of ten, but about one magnetic run in fifty ended in another state."}, "notes": ["The values with spin–orbit coupling rest on a further run, with no atom moved. All the others leave it out.", "The hull is built from a list of measured and predicted phases of these elements, in the same method. Most of those were relaxed by a learned potential and then loosely by DFT, which in a few left the potential's cell as it was.", "In our tests the cohesive energies of 22 transition metals missed by 0.4 eV per atom on average, and a compound carries its elements' errors in proportion.", "A label such as Hf1 counts that element's sites, in the structure's order.", "The formation energy is relative to hcp Hf, trigonal Se and orthorhombic S₈.", "With spin–orbit coupling a gap in r²SCAN+rVV10 is usually too narrow, so it needn't be nearer the real one than the gap without."], "caution": "Some of these results are doubtful; see the notes after them.", "structure": {"cell": {"a": 3.722, "b": 6.443, "c": 12.455}, "sites": [["Hf", "2a", 0, 0.0803, 0], ["Hf", "2a", 0, 0.4147, 0.499], ["Se", "2a", 0, 0.4162, 0.1248], ["Se", "2a", 0, 0.7489, 0.8717], ["Se", "2a", 0, 0.7501, 0.3727], ["S", "2a", 0, 0.0838, 0.6103]], "relaxed_in": "r²SCAN+rVV10", "before_relaxation": {"source": "a calculated one from the Open Quantum Materials Database", "space_group": "Pmn2_1", "cell": {"a": 3.734, "b": 6.464, "c": 13.396}, "sites": [["Hf", "2a", 0, 0.0268, 0], ["Hf", "2a", 0, 0.4687, 0.498], ["Se", "2a", 0, 0.3631, 0.1173], ["Se", "2a", 0, 0.6955, 0.8785], ["Se", "2a", 0, 0.8041, 0.3797], ["S", "2a", 0, 0.1378, 0.6023]]}}, "values": {"formation_energy_eV_per_atom": -1.604, "energy_above_hull_meV_per_atom": 6, "cohesive_energy_eV_per_atom": 5.7, "band_gap_eV": 0.9, "gap_is_direct": false, "least_direct_gap_eV": 0.96, "density_g_per_cm3": 6.96, "volume_Å3_per_atom": 24.89, "magnetic_order": "none", "formation_energy_with_spin_orbit_eV_per_atom": -1.602, "band_gap_with_spin_orbit_eV": 0.77, "least_direct_gap_with_spin_orbit_eV": 0.83, "dimensions_of_bonding": 2, "is_polar": true, "nearest_neighbours_Å": {"Hf–S": 2.54, "Hf–Se": 2.66}, "neighbours": {"Hf1": "2 S at 2.54 Å and 4 Se (1 at 2.66, 1 at 2.67 and 2 at 2.68 Å) [HfS₂Se₄ octahedron, angles 88 to 94°]", "Hf2": "1 S at 2.54 Å and 5 Se (2 at 2.66 and 3 at 2.67 Å) [HfSSe₅ octahedron]", "Se1": "3 Hf (1 at 2.66 and 2 at 2.67 Å)", "Se2": "3 Hf (2 at 2.66 and 1 at 2.67 Å)", "Se3": "3 Hf (1 at 2.67 and 2 at 2.68 Å)", "S": "3 Hf at 2.54 Å"}, "shortest_distances_of_other_pairs_Å": {"Hf–Hf": 3.69}, "lowest_mixture_of_other_formulas": [{"formula": "HfSe2", "space_group": "P-3m1", "share_of_atoms": 0.75, "formation_energy_eV_per_atom": -1.545, "structure_is_from": "the Materials Project"}, {"formula": "HfS2", "space_group": "P-3m1", "share_of_atoms": 0.25, "formation_energy_eV_per_atom": -1.806, "structure_is_from": "the Materials Project"}], "energy_above_that_mixture_meV_per_atom": 6}, "measured": ["Measured on Hf2Se3S (alloy, P-3m1): band gap 1.35 eV (300 K, optical absorption edge)."], "notes_on_the_results": {"notes": ["DFT reaches this structure both by itself and after a learned potential has taken the relaxation's first steps. No distortion of lower symmetry was looked for, except any that an order of spins or orbitals brings, so the crystal may be unstable against one.", "Through its 4 Se and 2 S, Hf1 shares edges with 6 Hf. Through its 5 Se and 1 S, Hf2 shares edges with 6 Hf.", "The strongest bonds, judged by their lengths, form layers, and the shortest contact between those is Se–Se at 3.75 Å.", "Another structure of this formula, one from Alexandria in space group P-3m1, lies 3 meV per atom below the crystal, which counts as a tie, and has nearly the same volume.", "No moments survive from a start with parallel spins.", "The band gap is indirect, from Γ to a point near k = (0.49, 0.5, 0). The least direct gap lies at Γ. Here k is in the reciprocal axes of the conventional cell.", "At its size, the gap in r²SCAN+rVV10 is typically 20 to 40% too narrow, by our tests, and can be under half the real one."]}, "run_times": {"relaxation_and_ground_state": ["The learned potential PET-MAD, first guess at the structure, which DFT may not use (12 atoms): 21 s on 4 vCPUs (AMD EPYC).", "r²SCAN+rVV10 single point, 3 runs (12 atoms): from 15 s (48 k-points) to 30 s (30 k-points, spin-polarised) on 4 vCPUs (AMD EPYC), summing to 73 s.", "r²SCAN+rVV10 single point, 2 runs (12 atoms, 192 k-points): 12 to 16 s each on 16 vCPUs (AMD EPYC).", "r²SCAN+rVV10 relaxation, 2 runs (12 atoms): 16 s (64 k-points, 7 steps) and 20 s (150 k-points, 4 steps) on 16 vCPUs (AMD EPYC).", "r²SCAN+rVV10 relaxation, 2 runs (12 atoms, 30 k-points): 22 s (2 steps) and 37 s (6 steps) on 4 vCPUs (AMD EPYC).", "r²SCAN+rVV10 single point with band energies (12 atoms, 80 k-points, bands at 98 k-points): 24 s on 16 vCPUs (AMD EPYC).", "r²SCAN+rVV10 single point with band energies, 5 runs (12 atoms, 80 k-points): from 23 s to 27 s (both of those: bands at 7 k-points) on 4 vCPUs (AMD EPYC), summing to 2.1 min.", "r²SCAN+rVV10+SOC single point with band energies, 2 runs (12 atoms, 48 k-points): 20 s (with a search for the band edges over many further k-points) and 24 s (bands at 12 k-points) on 16 vCPUs (AMD EPYC).", "Together these used 54 vCPU-minutes."]}}